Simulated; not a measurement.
{"formula": "Al4B6O15", "space_group": "R3", "property": "point defect", "of": {"defect": "B on Al's site", "site": ["Al", "3a", 0, 0, 0]}, "method": {"name": "DD-RSH-CAM supercell at one k-point, with the atoms held where r²SCAN left them after a search in PBEsol, and corrected for its size", "program": "VASP 6.6.1, with our DFT code for the band gap and the permittivities, and pydefect 0.10.1 for the correction", "known_error": "This sort of defect wasn't checked systematically, but donors' levels deeper than 0.1 eV were 0.4 eV from measured ones on average, and anion vacancies' 0.2 eV."}, "notes": ["An electron that might trap itself beside it wasn't sought. Only the nearest neighbours are listed, so longer bonds may be left out.", "The remaining notes are on the crystal's structure and ground state.", "The gap in r²SCAN is typically 20 to 30% too narrow, by our tests."], "caution": "Some of these results are doubtful; see the notes after them.", "structure": {"cell": {"a": 11.44, "c": 6.48}, "sites": [["Al", "3a", 0, 0, 0], ["Al", "9b", 0.0243, 0.7675, 0.0578], ["B", "9b", 0.185, 0.0422, 0.3136], ["B", "9b", 0.1968, 0.1356, 0.6579], ["O", "9b", 0.0578, 0.155, 0.1805], ["O", "9b", 0.0702, 0.6844, 0.2594], ["O", "9b", 0.1549, 0.1176, 0.8594], ["O", "9b", 0.1622, 0.0274, 0.5254], ["O", "9b", 0.1748, 0.7979, 0.8999]], "relaxed_in": "r²SCAN", "starting_structure": "a calculated one from the Materials Project"}, "values": {"host_band_gap_eV": 10.43, "stable_charges": [1, 0, -1, -2], "transition_levels": [{"charges": "+1/0", "above_valence_band_eV": 2.63, "below_conduction_band_eV": 7.81}, {"charges": "0/-1", "above_valence_band_eV": 7.87, "below_conduction_band_eV": 2.56}, {"charges": "-1/-2", "above_valence_band_eV": 8.99, "below_conduction_band_eV": 1.45}]}, "ground_state": {"method": "r²SCAN", "program": "our DFT code", "energy_above_hull_meV_per_atom": 0, "magnetic_order": "none"}, "notes_on_the_results": {"notes": ["Charges from +2 to −2 were calculated, in a supercell of 100 atoms whose images lie 10.9 Å apart. There, at one mean-value k-point, away from Γ, VASP relaxed 21 defect structures with PBEsol, and then, with r²SCAN, the best at each charge that the defect held. A relaxation stops, often at its first step in the second functional, once it is predicted to gain under 4 meV more in the first or 8 meV in the second, and that gain is counted. One that runs out of steps may have up to 50 meV left. The size correction (after Kumagai and Oba) uses a static permittivity of 5.2 to 6.0 by axis. Of two sites it is on the one that is lowest at a charge of 0, by 0.35 eV in PBEsol. Its other charges were started only there, and on another site its levels may differ.", "VASP then ran DD-RSH-CAM on five of the defect's structures and on the perfect cell, with the atoms held. Those are the states that were stable in r²SCAN or might become so, and the hybrid hasn't tested any other charge. The valence-band top is the perfect cell's highest level, moved by r²SCAN's step from its k-point to the true top, and the gap of 10.4 eV is DD-RSH-CAM's by our DFT code. DD-RSH-CAM's share of exact exchange falls from 100% at short range to 39% at long range, which is the inverse of the crystal's electronic permittivity, and is half way between at 0.3 Å.", "As the Fermi level rises through the gap, the defect's charge goes from +1 to 0, then −1, then −2. (+1/0) lies 2.63 eV above the valence-band top and 7.81 eV below the conduction-band bottom. (0/−1) lies 7.87 eV above the valence-band top and 2.56 eV below the conduction-band bottom. (−1/−2) lies 8.99 eV above the valence-band top and 1.45 eV below the conduction-band bottom.", "Counting from the valence-band top, the study from r²SCAN's energies, in HSE06's gap of 7.8 eV, has (+1/0) at 1.74 eV; (0/−1) at 5.92 eV; (−1/−2) at 6.67 eV. That puts (+1/0) 6.02 eV, (0/−1) 1.84 eV and (−1/−2) 1.10 eV below HSE06's conduction-band bottom. That study's energy at a charge of +1 isn't plain r²SCAN's, whose self-interaction tends to spread a carrier. The trapped hole's energy is taken from its orbital, as calculated in the same structure without that carrier.", "At a charge of 0, it has 4 O at 1.46 to 1.61 Å, where Al had 6 O at 1.84 to 1.94 Å (of which 2 O are now 2.65 to 2.90 Å away), and lies 0.5 Å off the site, and one B atom has moved 0.8 Å towards the defect's site. At a charge of −1, with one unpaired electron and 75% of the atoms' spin on one B, it has 3 O at 1.50 Å, where Al had 6 O at 1.84 to 1.94 Å (of which 3 O are now 2.77 Å away), and lies 0.5 Å off the site. At a charge of +1, with one unpaired electron and 85% of the atoms' spin on one O, it has 4 O at 1.46 to 1.61 Å, where Al had 6 O at 1.84 to 1.94 Å (of which 2 O are now 2.66 to 3.01 Å away), and lies 0.5 Å off the site, and one B atom has moved 0.8 Å off its site. At a charge of −2, it has 3 O at 1.46 to 1.58 Å and 1 B at 1.68 Å, where Al had 6 O at 1.84 to 1.94 Å (of which 3 O are now 3.15 to 3.32 Å away), and lies 1.3 Å off the site.", "At a charge of +1, DD-RSH-CAM leaves a force of 1.0 eV/Å, net of any in the perfect cell, on an atom, so that state might gain up to some tenths of an eV by relaxing. With self-interaction taken out, the study in r²SCAN traps a hole 1.74 eV from the valence-band top, at a charge of +1. Methods can differ by half an eV or more on such a carrier, even on one structure.", "In the study in r²SCAN, the last electron at a charge of −2 is bound hardly more deeply, if at all, than one that traps itself in the perfect crystal, which gains 1.02 eV with its self-interaction avoided. So it may belong or pass to the host, and that charge may not be stable. In our tests on nine oxides of Zn, Cd or main-group metals, DD-RSH-CAM's gap was always wider than the measured one, by 0.7 eV on average. So this gap may be too wide, and levels may lie nearer one edge or both than is given."]}, "run_times": {"this_property": ["Our DFT code, r²SCAN DFPT permittivity and Born charges with their ground state (25 atoms, 54 k-points, further k-points of its own for the field's response): 9 s on 16 vCPUs (AMD EPYC).", "Our DFT code, RPA@r²SCAN dielectric matrix at one q-point with its ground state (25 atoms, 2 k-points, 1,021 empty bands, 150 eV screening cutoff): 19 s on 16 vCPUs (AMD EPYC).", "Our DFT code, DD-RSH-CAM single point (25 atoms, 3×3×3 k-mesh): 38 s on 16 vCPUs (AMD EPYC).", "Our DFT code, r²SCAN single point (25 atoms, 54 k-points): 15 s on 4 vCPUs (AMD EPYC).", "Our DFT code, HSE06 single point (25 atoms, 3×3×3 k-mesh): 25 s on 16 vCPUs (AMD EPYC).", "Our DFT code, r²SCAN single point with band energies (25 atoms, 80 k-points, bands at 4 k-points): 16 s on 4 vCPUs (AMD EPYC).", "Our DFT code, r²SCAN DFPT Γ-point phonons, permittivity and Born charges with their ground state (25 atoms, 54 k-points, further k-points of its own for the field's response): 46 s on 16 vCPUs (AMD EPYC).", "pydefect, finite-size charge corrections, 31 runs: 2 to 5 s each on 4 vCPUs, summing to 78 s.", "Its runs, timed or not, include those on the perfect crystal, and the semilocal search for the defect's structures."]}}